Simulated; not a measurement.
{"formula": "Rb3ScSb2Se6", "space_group": "C2/m", "property": "Bader charges", "method": {"name": "r²SCAN+rVV10, with Bader's analysis of the density", "program": "our DFT code", "known_error": "In our tests on over 100 crystals, our DFT code's and VASP's mean charges of an element differed by 0.01 e in the median, and by about 0.3 e at most, in perchlorates, where our DFT code's match a calculation with all the electrons."}, "notes": ["A Bader charge is not an oxidation state: in a salt it's usually smaller, and in an alloy it also counts how the atoms share the space.", "Our own script averages the atoms' charges, and gives any maximum of the density on a bond between two like atoms of a non-metal or metalloid to those atoms.", "The values leave out spin–orbit coupling.", "The remaining notes are on the crystal's structure and ground state.", "The gap in r²SCAN+rVV10 is typically 20 to 30% too narrow, by our tests."], "structure": {"cell": {"a": 7.195, "b": 12.463, "c": 8.206, "beta": 107.01}, "sites": [["Rb", "2a", 0, 0, 0], ["Rb", "4g", 0, 0.3284, 0], ["Sc", "2d", 0, 0.5, 0.5], ["Sb", "4h", 0, 0.1662, 0.5], ["Se", "4i", 0.2462, 0, 0.6956], ["Se", "8j", 0.2241, 0.3403, 0.6935]], "relaxed_in": "r²SCAN+rVV10", "starting_structure": "a calculated one from the Alexandria database"}, "values": {"mean_charges_e": {"Rb": 0.78, "Sc": 1.81, "Sb": 1.09, "Se": -1.05}, "mean_basin_volumes_Å3": {"Rb": 28.0, "Sc": 11.2, "Sb": 22.4, "Se": 35.3}}, "ground_state": {"method": "r²SCAN+rVV10", "program": "our DFT code", "energy_above_hull_meV_per_atom": 25, "magnetic_order": "none"}, "run_times": {"this_property": ["Our DFT code, r²SCAN+rVV10 single point with Bader charges (12 atoms, 108 k-points): 18 s on 16 vCPUs (Intel Xeon)."]}}